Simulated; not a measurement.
{"formula": "C14H12Br2N8O4Pd", "space_group": "P-1", "property": "relaxed structure and formation energy", "method": {"name": "r²SCAN+rVV10", "program": "dft", "known_error": "On molecular and organic crystals with hydrogen in our tests, none with a Hubbard U, it put 14 formation energies 0.1 eV per atom below their measured enthalpies, and made volumes 5% too small, on average. Its competing phases and elements may have used any of our builds. Put on one zero, their energies agreed within 0.13 meV per atom in nine of ten, but about one magnetic run in fifty ended in another state."}, "notes": ["The hull is built from a list of measured and predicted phases of these elements, in the same method. Most of those were relaxed by a learned potential and then loosely by DFT, which in a few left the potential's cell as it was.", "In our tests the cohesive energies of 22 transition metals missed by 0.4 eV per atom on average, and a compound carries its elements' errors in proportion.", "The formation energy leaves out zero-point energy, which matters with so much hydrogen, and in our tests those of compounds rich in N–H bonds lay 0.06 to 0.19 eV per atom below their measured enthalpies.", "The cohesive energy is relative to free atoms, and not to free molecules.", "An organic compound can lie far above the hull and still keep, since its bonds change only over high barriers.", "The groups are judged by their atoms' distances, and leave out bonds to metals.", "A label such as C1 counts that element's sites, in the structure's order.", "Our list of phases has no other structure of this formula, so none was compared."], "caution": "Some of these results are doubtful; see the notes after them.", "structure": {"cell": {"a": 6.5, "b": 7.519, "c": 10.476, "alpha": 93.54, "beta": 108.45, "gamma": 111.07}, "sites": [["Pd", "1a", 0, 0, 0], ["C", "2i", 0.0714, 0.2888, 0.2651], ["C", "2i", 0.274, 0.3524, 0.2203], ["C", "2i", 0.2794, 0.599, 0.435], ["C", "2i", 0.34, 0.5306, 0.8461], ["C", "2i", 0.3402, 0.1554, 0.5531], ["C", "2i", 0.4701, 0.2932, 0.085], ["C", "2i", 0.4688, 0.5295, 0.2869], ["O", "2i", 0.1011, 0.8646, 0.7801], ["O", "2i", 0.2754, 0.7027, 0.5287], ["N", "2i", 0.0957, 0.4223, 0.3712], ["N", "2i", 0.2779, 0.2392, 0.1179], ["N", "2i", 0.3397, 0.4117, 0.7473], ["N", "2i", 0.4685, 0.6497, 0.3916], ["H", "2i", 0.0406, 0.6184, 0.5915], ["H", "2i", 0.171, 0.1671, 0.5304], ["H", "2i", 0.1848, 0.4835, 0.8748], ["H", "2i", 0.3542, 0.0946, 0.461], ["H", "2i", 0.359, 0.0644, 0.6295], ["H", "2i", 0.4718, 0.1986, 0.0034], ["Br", "2i", 0.1967, 0.8, 0.1197]], "relaxed_in": "r²SCAN+rVV10", "before_relaxation": {"source": "a measured one from the Crystallography Open Database", "space_group": "P-1", "cell": {"a": 6.518, "b": 7.512, "c": 10.774, "alpha": 94.35, "beta": 106.04, "gamma": 109.33}, "sites": [["Pd", "1a", 0, 0, 0], ["C", "2i", 0.0676, 0.2854, 0.2611], ["C", "2i", 0.2687, 0.3444, 0.2137], ["C", "2i", 0.2707, 0.588, 0.4258], ["C", "2i", 0.3561, 0.5518, 0.8608], ["C", "2i", 0.357, 0.1744, 0.572], ["C", "2i", 0.4584, 0.2798, 0.0737], ["C", "2i", 0.458, 0.5108, 0.2727], ["O", "2i", 0.1003, 0.8587, 0.7816], ["O", "2i", 0.2682, 0.6898, 0.5162], ["N", "2i", 0.0943, 0.4164, 0.3659], ["N", "2i", 0.2687, 0.2332, 0.1097], ["N", "2i", 0.3576, 0.434, 0.7631], ["N", "2i", 0.4539, 0.633, 0.3778], ["H", "2i", 0.0163, 0.6131, 0.6015], ["H", "2i", 0.2115, 0.1891, 0.5552], ["H", "2i", 0.2254, 0.5204, 0.8864], ["H", "2i", 0.3657, 0.1164, 0.492], ["H", "2i", 0.3724, 0.0941, 0.6364], ["H", "2i", 0.466, 0.2005, 0.0058], ["Br", "2i", 0.176, 0.7956, 0.1189]]}}, "values": {"formation_energy_eV_per_atom": -0.265, "energy_above_hull_meV_per_atom": 190, "cohesive_energy_eV_per_atom": 4.98, "band_gap_eV": 1.46, "gap_is_direct": false, "least_direct_gap_eV": 1.47, "density_g_per_cm3": 2.33, "volume_Å3_per_atom": 10.84, "magnetic_order": "none", "covalent_groups_of_non_metals_per_formula_unit": {"C7H6N4O2": 2}, "dimensions_of_bonding": 0, "is_polar": false, "nearest_neighbours_Å": {"N–H": 1.03, "C–H": 1.08, "C–O": 1.22, "C–N": 1.32, "Pd–N": 2.0, "Pd–Br": 2.46}, "neighbours": {"Pd": "2 N at 2.00 Å (180° apart), 2 Br at 2.46 Å and 2 O at 2.82 Å [PdN₂Br₂ square]", "C1": "1 O at 1.22 Å, 1 N at 1.38 Å and 1 C at 1.47 Å", "C2": "1 N at 1.34 Å and 2 C at 1.41 and 1.47 Å", "C3": "1 O at 1.23 Å and 2 N at 1.37 and 1.38 Å", "C4 and C6": "1 H at 1.08 to 1.09 Å, 1 N at 1.32 to 1.33 Å and 1 C at 1.39 Å (N–C–C 120 to 123°)", "C5": "3 H at 1.09 Å and 1 N at 1.47 Å", "C7": "2 N at 1.33 and 1.38 Å and 1 C at 1.41 Å", "O1": "1 C at 1.22 Å and 1 Pd at 2.82 Å (C–O–Pd 98°)", "O2": "1 C at 1.23 Å", "N1": "1 H at 1.03 Å and 2 C at 1.37 and 1.38 Å (C–N–C 128°)", "N2": "2 C at 1.33 and 1.34 Å (119° apart) and 1 Pd at 2.00 Å", "N3": "2 C at 1.32 and 1.33 Å (117° apart)", "N4": "3 C (2 at 1.38 and 1 at 1.47 Å)", "H1": "1 N at 1.03 Å, facing 1 O at 1.78 Å (N–H···O 177°)", "H2, H3, H4, H5 and H6": "1 C at 1.08 to 1.09 Å", "Br": "1 Pd at 2.46 Å"}, "shortest_distances_of_other_pairs_Å": {"Pd–C": 2.86}, "lowest_mixture_of_other_formulas": [{"formula": "C3H3O3N3", "space_group": "C2/c", "share_of_atoms": 0.39, "formation_energy_eV_per_atom": -0.711, "structure_is_from": "the Materials Project"}, {"formula": "NH4Br", "space_group": "P-43m", "share_of_atoms": 0.293, "formation_energy_eV_per_atom": -0.6, "structure_is_from": "the Materials Project"}, {"formula": "C", "share_of_atoms": 0.244}, {"formula": "N2", "space_group": "P4_2/mnm", "share_of_atoms": 0.049, "formation_energy_eV_per_atom": -0.047, "structure_is_from": "the Materials Project"}, {"formula": "Pd", "share_of_atoms": 0.024}], "energy_above_that_mixture_meV_per_atom": 190}, "measured": ["Measured at an unlisted temperature: a = 6.518 Å, b = 7.512 Å, c = 10.774 Å, α = 94.35°, β = 106.04° and γ = 109.33° (Polyhedron, 2003; COD 1100168). The relaxed volume is 5.5% smaller. In the measured cell, the relaxed fractional coordinates put every atom but H within 0.22 Å of its measured place, and every H within 0.34 Å. A measured place of H is often rough, above all where it was found with X-rays, which hardly see H and put it too near the atom that it is bonded to. One C atom's nearest O in the measured crystal lies at 1.20 Å, and in the relaxed one those two lie 1.23 Å apart. Either the calculation or the measurement may be at fault, since published coordinates are often much less sure than the cell.", "Measured: volume 11.47 Å³/atom (293 K, diffraction)."], "notes_on_the_results": {"notes": ["DFT reaches this structure both by itself and after a learned potential has taken the relaxation's first steps. No distortion of lower symmetry was looked for, except any that an order of spins or orbitals brings, so the crystal may be unstable against one.", "Its volume ends 6% smaller than in the measured structure from which it began. The calculation leaves out thermal and zero-point expansion.", "The strongest bonds, judged by their lengths, form separate PdC₁₄O₄N₈H₁₂Br₂ groups, and the shortest contact between those is O–H at 1.78 Å. Between atoms other than H it is O–N at 2.81 Å.", "The formation energy is relative to fcc Pd (ferromagnetic in r²SCAN+rVV10, unlike the real metal; the moments lower that metal by about 10 meV per Pd atom), graphite, O₂ molecules, N₂ molecules, H₂ molecules and solid Br₂.", "No moments survive from a start with parallel spins.", "Holding a net 2 μB per Pd in place of 0 costs 1.7 eV with no atom moved, so that wasn't relaxed.", "The band gap is indirect, from the zone-boundary point k = (0.5, 0, −0.5) to a point near k = (0.28, 0.15, 0.09). The least direct gap lies at the zone-boundary point k = (0.5, 0, 0). Here k is in the reciprocal axes of the conventional cell.", "In our tests on crystals of molecules, so narrow a gap in r²SCAN+rVV10 was typically 25 to 40% narrower than HSE06's."]}, "run_times": {"relaxation_and_ground_state": ["The learned potential PET-MAD, first guess at the structure, which DFT may not use (41 atoms): 46 s on 4 vCPUs (AMD EPYC).", "r²SCAN+rVV10 single point, 3 runs (41 atoms, spin-polarised): from 14 s (24 k-points) to 30 s (100 k-points) on 16 vCPUs, summing to 60 s.", "r²SCAN+rVV10 relaxation, 5 runs (41 atoms): from 11 s (24 k-points, 2 steps) to 39 s (24 k-points, 16 steps) on 16 vCPUs (AMD EPYC), summing to 1.8 min.", "r²SCAN+rVV10 single point with band energies, 3 runs (41 atoms, 24 k-points): from 7 s (bands at 15 k-points) to 22 s (bands at 115 k-points) on 16 vCPUs (AMD EPYC), summing to 44 s.", "Together these used 59 vCPU-minutes."]}}